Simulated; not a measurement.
{"formula": "KMgInAs2", "space_group": "C2/m", "property": "electric field gradients and quadrupole couplings", "method": {"name": "r²SCAN+rVV10", "program": "dft", "known_error": "In our tests on 74 crystals, 83 quadrupole couplings of various elements lay typically 10% from the measured ones, and within 25% four times in five, though small ones can be far off."}, "notes": ["The gradients are for atoms at rest. Vzz is the tensor's principal value of largest size. A coupling is the size of eQVzz/h, for the isotope's tabulated quadrupole moment Q (Stone, IAEA, INDC(NDS)-0833, 2021). A site's number counts its element's sites in the structure's order.", "Spin–orbit coupling is left out, which can move the gradients at and beside In. In our tests it moved some heavy elements' by next to nothing, and Bi's in Bi₂Se₃ by over half."], "caution": "Some of these results are doubtful; see the notes after them.", "values": {"sites": {"K": {"Vzz_1e21_V_per_m2": -1.89, "asymmetry": 0.28, "isotope": "39K", "quadrupole_coupling_size_MHz": 2.76, "highest_NQR_line_MHz": 1.4}, "Mg": {"Vzz_1e21_V_per_m2": 0.85, "asymmetry": 0.61, "isotope": "25Mg", "quadrupole_coupling_size_MHz": 4.11, "highest_NQR_line_MHz": 1.16}, "In": {"Vzz_1e21_V_per_m2": 11.8, "asymmetry": 0.48, "isotope": "115In", "quadrupole_coupling_size_MHz": 219, "highest_NQR_line_MHz": 35.9}, "As1": {"Vzz_1e21_V_per_m2": -14.1, "asymmetry": 0.91, "Vzz_axis": "at 21° to its shortest bond (to Mg)", "isotope": "75As", "quadrupole_coupling_size_MHz": 106, "highest_NQR_line_MHz": 59.9}, "As2": {"Vzz_1e21_V_per_m2": -10.6, "asymmetry": 0.61, "Vzz_axis": "along b", "isotope": "75As", "quadrupole_coupling_size_MHz": 80.0, "highest_NQR_line_MHz": 42.4}}}, "structure": {"cell": {"a": 13.924, "b": 4.378, "c": 9.708, "beta": 98.33}, "sites": [["K", "4i", 0.1514, 0, 0.1618], ["Mg", "4i", 0.1816, 0, 0.5705], ["In", "4i", 0.4471, 0, 0.3085], ["As", "4i", 0.1271, 0, 0.8209], ["As", "4i", 0.3712, 0, 0.5683]], "relaxed_in": "r²SCAN+rVV10", "starting_structure": "a calculated one from the Alexandria database"}, "ground_state": {"method": "r²SCAN+rVV10", "program": "dft", "energy_above_hull_meV_per_atom": 72, "magnetic_order": "none"}, "notes_on_the_results": {"notes": ["By Löwdin's projections, As1's p orbital along the axis of Vzz holds 1.61 electrons, and the two across it 1.28 each on average; As2's p orbital along the axis of Vzz holds 1.67 electrons, and the two across it 1.43 each on average. These counts move charge from anions to cations, so they compare only between sites with like neighbours, and to about 0.03 electron. In our tests such counts followed large changes of a gradient, but not always those of about 10%.", "Where the asymmetry is near 1, Vzz's sign and axis say little.", "The remaining notes are on the crystal's structure and ground state.", "The crystal lies 72 meV per atom above another structure of this formula, one from our own calculations in space group P2/m.", "At its size, the gap in r²SCAN+rVV10 is typically 20 to 40% too narrow, by our tests, and can be under half the real one."]}, "run_times": {"this_property": ["r²SCAN+rVV10 single point with electric field gradients (10 atoms, 144 k-points): 6 s on 16 vCPUs (AMD EPYC).", "r²SCAN+rVV10 single point (10 atoms, 144 k-points): 19 s on 16 vCPUs (Intel Xeon).", "Together these used 6.7 vCPU-minutes."]}}